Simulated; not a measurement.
{"material": "TaRh₃ on AlGaN₂(0001)", "family": "contacts to nitride semiconductors", "design": {"semiconductor": "AlGaN2", "face": "(0001)", "contact": "TaRh3"}, "name": "TaRh₃ on AlGaN₂(0001)", "semiconductor": "AlGaN2", "semiconductor_face": "(0001)", "contact": "TaRh3", "contact_structure": "relaxed from COD 1537859", "contact_space_group": "Pm-3m", "spin": "none, so any magnetic order is left out", "terminating_element": null, "segregated_element": null, "method": "Periodic cells of alternating semiconductor and contact, each with two interfaces and its own orientation of the contact, which takes the strain. The learned potential PET-MAD chose each cell's endings and arrangement. Our DFT code then relaxed all but the semiconductor's middle in r²SCAN (PAW, 480 eV). A barrier joins r²SCAN's Fermi level to the bulk's HSE06 band edges through the electrostatic potential in that middle, with spin–orbit coupling in the valence edge. It is the named face's, and the interface energy is the mean of that face's and the opposite one's. The interface energy is against the bulk semiconductor and the strained contact, whose strain energy is the learned potential's, at the chemical potentials given, which are in the middle of any range that is left free, and against the pure element for any added atoms. That with no reservoir has each cell at the potentials that favour it least, of those that the two crystals allow with the difference between the two mixed elements held as given. A relaxation has settled once its forces are under 0.12 eV/Å and the next step promises under 0.03 eV, or once they are under 0.35 eV/Å and two steps have gained under 0.03 eV.", "check_against_measurements": {"summary": "This method failed its comparison with measurements on such contacts. Against published electron barriers of 13 contacts on GaN and AlN, it was 1.16 eV off (root mean square), though studies of n-type and p-type layers differ by more than that among themselves. Within one study, the difference between two contacts was 1.00 eV off, which is worse than the 0.42 eV of predicting none. AlGaN₂, BN, most compounds and interface energies are unchecked. That comparison came before the search was made to favour stoichiometric faces, and a rerun of most of its cases was still worse than predicting none. The calculated gaps of GaN and AlN are 3.15 and 5.61 eV, against a measured 3.43 (Liu et al., MRS Proceedings) and 6.02 (Physical Review B 82, 075208, 2010). So these values are this method's, and aren't known to be a real contact's.", "properties": {}}, "notes": ["with one cell, the barrier is that of the arrangement found, and another search could give a different one", "across this face the ordered alloy is a stack of pure planes, and each face is tried with only three of its four endings, so which parent compound's layer the contact meets, and a surplus of up to a plane, needn't be a preference", "on this polar face the barrier is rough, as the potential's slope in the semiconductor's middle is followed in a straight line to the face", "every interface is clean and at 0 K; the search lets the outer 3 to 4 Å of each crystal mix, which for a reactive metal can take up most or all of the contact, as that may be only 11 Å thick", "the search is short and can miss the lowest arrangement, and the barriers have no image lowering or band bending", "the k-mesh is shifted to leave out the zone's centre, so states at a band's very edge aren't sampled; a negative barrier means that the Fermi level lies in the band, and its size is rough", "VASP supplied the band edges' small steps from the k-mesh to the true extrema, and the spin–orbit shift", "the two mixed elements' chemical potentials differ as the energies of formation of AlN and GaN do, or as nearly as the contact allows", "in choosing the cells, any more or less N than a stoichiometric face has was priced at whichever end of the semiconductor's range of chemical potentials favours it least", "AlGaN₂ is an ordered crystal, which stands for the alloy with equal parts", "the search could add or remove outer atoms, so the element that meets the contact needn't be the one that usually ends this face"], "electron_barrier_eV": 2.5, "hole_barrier_eV": 1.68, "hse06_band_gap_eV": 4.18, "interface_energy_J_per_m2": 2.05, "interface_energy_with_no_reservoir_J_per_m2": 2.05, "values_are": "means over the cells", "cells_without_a_result": 0, "barrier_standard_error_eV": 0.27, "barrier_standard_error_is": "from the 0.27 eV by which such a contact's cells usually scatter", "chemical_potentials_against_the_elements_eV": {"Al": -2.6, "Ga": -0.65, "N": -0.65, "Ta": -1.3, "Rh": -0.43}, "cells": [{"contact_face": "(111)", "contact_strains_percent": [-0.3, -0.3], "area_angstrom2": 25.7, "formula": "Al12Ga15N27Rh18Ta6", "electron_barrier_eV": 2.5, "hole_barrier_eV": 1.68, "interface_energy_J_per_m2": 2.05, "rough_electron_barrier_at_the_opposite_face_eV": 1.36, "k_mesh": [6, 6, 1], "largest_force_eV_per_angstrom": 0.024, "relaxation_settled": true, "thickest_mixed_layer_angstrom": 0.0, "contact_atoms": 24, "contact_atoms_over_3.6_angstrom_from_the_semiconductors": 16, "structure_from_the_learned_potential": {"lattice_angstrom": [[0.0, 5.448, 0.0], [-4.718, -2.724, 0.0], [-1.585, -0.906, 36.618]], "species": ["Ta", "Rh", "Rh", "Rh", "Rh", "Rh", "Rh", "Ta", "N", "N", "N", "Ga", "Ga", "Ga", "N", "N", "N", "Al", "Al", "Al", "N", "N", "N", "Ga", "Ga", "Ga", "N", "N", "N", "Al", "Al", "Al", "N", "N", "N", "Ga", "Ga", "Ga", "N", "N", "N", "Al", "Al", "Al", "N", "N", "N", "Ga", "Ga", "Ga", "N", "N", "N", "Al", "Al", "Al", "N", "N", "N", "Ga", "Ga", "Ga", "Ta", "Rh", "Rh", "Rh", "Rh", "Rh", "Rh", "Ta", "Rh", "Rh", "Rh", "Ta", "Rh", "Rh", "Rh", "Ta"], "cartesian_positions_angstrom": [[-3.146, -1.813, -14.709], [-0.824, 4.953, -14.716], [-0.734, 2.255, -14.719], [-3.161, 0.96, -14.718], [-0.007, 0.823, -12.587], [-2.427, -0.404, -12.587], [-2.282, 2.305, -12.587], [-4.714, 0.91, -12.193], [-3.229, 0.037, -10.555], [-4.711, 2.63, -10.552], [-1.498, 2.774, -10.553], [-1.63, -0.874, -9.85], [-0.003, 1.746, -9.85], [-3.084, 1.846, -9.851], [-0.0, 1.803, -7.911], [-1.583, -0.902, -7.911], [-3.134, 1.821, -7.911], [-3.15, 0.002, -7.307], [-1.569, 2.726, -7.307], [0.0, 5.443, -7.308], [-3.148, 0.001, -5.436], [-0.001, -0.001, -5.436], [-1.572, 2.726, -5.436], [-4.719, -0.908, -4.749], [-1.574, 4.541, -4.749], [-3.146, 1.817, -4.749], [-4.718, -0.908, -2.798], [-1.573, 4.54, -2.798], [-3.145, 1.816, -2.798], [-3.145, 0.0, -2.226], [0.0, 0.0, -2.226], [-1.573, 2.724, -2.226], [-3.145, 0.0, -0.334], [0.0, 0.0, -0.334], [-1.573, 2.724, -0.334], [-4.718, -0.908, 0.334], [-1.573, 4.54, 0.334], [-3.145, 1.816, 0.334], [-4.718, -0.908, 2.3], [-1.573, 4.54, 2.3], [-3.145, 1.816, 2.3], [-3.145, 0.0, 2.872], [0.0, 0.0, 2.872], [-1.573, 2.724, 2.872], [-3.147, 0.001, 4.762], [-0.001, 0.001, 4.772], [-1.574, 2.725, 4.767], [-4.716, -0.903, 5.429], [-1.578, 4.541, 5.429], [-3.144, 1.813, 5.429], [-3.141, 1.808, 7.395], [-4.712, -0.899, 7.395], [-1.582, -0.907, 7.395], [0.0, 0.001, 7.934], [-1.573, 2.724, 7.961], [-3.145, 0.001, 7.988], [-0.001, 0.0, 9.805], [-1.574, 2.725, 9.86], [-3.148, 0.0, 9.93], [-3.167, 1.849, 10.561], [-0.019, 1.781, 10.562], [-1.535, 4.544, 10.561], [-3.156, 0.002, 13.034], [-0.802, 4.084, 12.962], [-3.149, 2.72, 12.963], [-0.795, 1.372, 12.963], [-4.723, -0.004, 15.188], [-2.376, 1.362, 15.187], [-2.367, -1.352, 15.187], [-4.73, 2.729, 15.086], [-3.938, -1.364, 17.418], [-1.582, 0.006, 17.42], [-3.947, 1.362, 17.42], [-1.585, 2.728, 17.469], [-0.802, 4.088, 19.65], [-3.154, 2.72, 19.651], [-0.794, 1.368, 19.651], [-3.157, 0.003, 19.668]]}, "structure_relaxed_in_r2scan": {"lattice_angstrom": [[0.0, 5.448, 0.0], [-4.718, -2.724, 0.0], [-1.582, -0.898, 36.607]], "species": ["Ta", "Rh", "Rh", "Rh", "Rh", "Rh", "Rh", "Ta", "N", "N", "N", "Ga", "Ga", "Ga", "N", "N", "N", "Al", "Al", "Al", "N", "N", "N", "Ga", "Ga", "Ga", "N", "N", "N", "Al", "Al", "Al", "N", "N", "N", "Ga", "Ga", "Ga", "N", "N", "N", "Al", "Al", "Al", "N", "N", "N", "Ga", "Ga", "Ga", "N", "N", "N", "Al", "Al", "Al", "N", "N", "N", "Ga", "Ga", "Ga", "Ta", "Rh", "Rh", "Rh", "Rh", "Rh", "Rh", "Ta", "Rh", "Rh", "Rh", "Ta", "Rh", "Rh", "Rh", "Ta"], "cartesian_positions_angstrom": [[-3.139, -1.824, -14.685], [-0.809, 4.952, -14.707], [-0.741, 2.246, -14.715], [-3.152, 0.939, -14.715], [-0.001, 0.818, -12.579], [-2.424, -0.403, -12.576], [-2.275, 2.307, -12.581], [-4.705, 0.912, -12.296], [-3.211, 0.03, -10.53], [-4.712, 2.652, -10.524], [-1.516, 2.766, -10.523], [-1.623, -0.877, -9.856], [-0.004, 1.757, -9.858], [-3.093, 1.844, -9.856], [-0.001, 1.808, -7.893], [-1.581, -0.903, -7.892], [-3.138, 1.819, -7.892], [-3.149, 0.002, -7.313], [-1.57, 2.726, -7.314], [-0.0, 5.445, -7.314], [-3.148, 0.001, -5.424], [-0.0, -0.002, -5.425], [-1.571, 2.725, -5.425], [-4.719, -0.909, -4.755], [-1.574, 4.54, -4.756], [-3.145, 1.817, -4.756], [-4.718, -0.908, -2.798], [-1.573, 4.54, -2.798], [-3.145, 1.816, -2.798], [-3.145, 0.0, -2.226], [0.0, 0.0, -2.226], [-1.573, 2.724, -2.226], [-3.145, 0.0, -0.334], [0.0, 0.0, -0.334], [-1.573, 2.724, -0.334], [-4.718, -0.908, 0.334], [-1.573, 4.54, 0.334], [-3.145, 1.816, 0.334], [-4.718, -0.908, 2.3], [-1.573, 4.54, 2.3], [-3.145, 1.816, 2.3], [-3.145, 0.0, 2.872], [0.0, 0.0, 2.872], [-1.573, 2.724, 2.872], [-3.146, 0.0, 4.756], [-0.001, -0.0, 4.766], [-1.574, 2.724, 4.76], [-4.716, -0.903, 5.43], [-1.579, 4.54, 5.43], [-3.143, 1.812, 5.431], [-3.141, 1.807, 7.388], [-4.716, -0.9, 7.387], [-1.584, -0.908, 7.387], [-0.001, -0.0, 7.941], [-1.574, 2.725, 7.97], [-3.148, -0.001, 7.994], [-0.002, 0.001, 9.802], [-1.576, 2.725, 9.861], [-3.147, -0.001, 9.917], [-3.171, 1.844, 10.569], [-0.016, 1.782, 10.57], [-1.538, 4.546, 10.574], [-3.153, -0.009, 13.09], [-0.792, 4.086, 12.963], [-3.14, 2.725, 12.96], [-0.791, 1.378, 12.962], [-4.727, 0.006, 15.21], [-2.363, 1.364, 15.209], [-2.357, -1.362, 15.208], [-4.719, 2.732, 15.058], [-3.936, -1.361, 17.422], [-1.569, 0.0, 17.422], [-3.94, 1.37, 17.422], [-1.578, 2.72, 17.477], [-0.794, 4.092, 19.657], [-3.147, 2.723, 19.656], [-0.784, 1.367, 19.654], [-3.148, 0.004, 19.644]]}}], "run_times": ["structure search with the learned potential PET-MAD, 2 runs (78 to 138 atoms): 379 to 814 s each on 16 vCPUs (AMD EPYC).", "r²SCAN relaxation in our DFT code (78 atoms): 140 s on 16 vCPUs (AMD EPYC).", "r²SCAN single point in our DFT code (78 atoms): 336 s on 16 vCPUs (Intel Xeon)."]}